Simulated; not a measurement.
{"formula": "C8H6ClI", "space_group": "P1", "property": "refractive index and optical absorption", "method": {"name": "r²SCAN+rVV10 by independent particles, moved to HSE06's gap, without excitons, local fields, phonons or spin–orbit coupling", "program": "dft", "known_error": "In our tests on three crystals of molecules or rare-gas atoms the refractive index was 6 to 9% too high, partly because their relaxed cells are denser than the measured ones."}, "notes": ["Local fields, which are strong in a molecule or a molecular ion, would lower the index most along its bonds, and can halve the birefringence. If p, d or f levels of I form a band edge, spin–orbit coupling mixes them, which can brighten a weak or forbidden transition, though not one that parity forbids, and can shrink the spread between polarisations.", "The onsets rest on HSE06's gap, which is too narrow in such crystals, and leave out excitons, which lower a real edge and so take back much of that error, or reverse it. In our two tests, that gap lay 0.3 and 0.4 eV above the measured edge of absorption.", "Coordinates of k are in the reciprocal axes of the conventional cell.", "The remaining notes are on the crystal's structure and ground state.", "In a crystal of molecules, the gap in r²SCAN+rVV10 was typically 35 to 45% narrower than by G₀W₀ in our tests."], "values": {"refractive_index_at_long_wavelengths": 1.93, "electronic_permittivity": 3.73, "refractive_index_at_589_nm": 2.02, "refractive_index_at_589_nm_by_polarisation": {"at 51° from a": 1.8, "at 39° from b": 2.06, "at 17° from c": 2.19}, "birefringence_at_long_wavelengths": 0.305, "birefringence_at_589_nm": 0.387, "abbe_number": 13, "onset_of_direct_absorption_at_1_per_μm_eV": 3.65, "onset_above_band_gap_eV": 0.06, "onset_of_direct_absorption_at_10_per_μm_eV": 3.82, "direct_absorption_at_589_nm_per_μm": 0, "efficiency_of_an_ideal_solar_cell_0.5_μm_thick_by_direct_absorption_percent": 0.7}, "structure": {"cell": {"a": 7.179, "b": 7.216, "c": 15.743, "alpha": 91.79, "beta": 92.43, "gamma": 100.28}, "sites": [["C", "1a", 0, 0, 0], ["C", "1a", 0.0038, 0.3545, 0.1029], ["C", "1a", 0.0037, 0.9284, 0.6407], ["C", "1a", 0.0298, 0.9809, 0.4669], ["C", "1a", 0.1681, 0.9, 0.6011], ["C", "1a", 0.1776, 0.9261, 0.5135], ["C", "1a", 0.3307, 0.8497, 0.648], ["C", "1a", 0.3573, 0.8669, 0.7326], ["C", "1a", 0.3683, 0.3736, 0.5747], ["C", "1a", 0.3758, 0.9554, 0.2285], ["C", "1a", 0.3949, 0.9734, 0.1415], ["C", "1a", 0.3928, 0.4569, 0.4965], ["C", "1a", 0.4062, 0.794, 0.2684], ["C", "1a", 0.4467, 0.8274, 0.0941], ["C", "1a", 0.4569, 0.6484, 0.2202], ["C", "1a", 0.477, 0.6618, 0.1324], ["C", "1a", 0.4993, 0.4771, -0.0003], ["C", "1a", 0.523, 0.5012, 0.0841], ["C", "1a", 0.5255, 0.371, 0.6283], ["C", "1a", 0.5714, 0.5377, 0.4715], ["C", "1a", 0.7081, 0.4502, 0.605], ["C", "1a", 0.7276, 0.5335, 0.526], ["C", "1a", 0.8375, 0.3154, 0.2596], ["C", "1a", 0.842, 0.1578, 0.2074], ["C", "1a", 0.8548, 0.9822, 0.5949], ["C", "1a", 0.8786, 0.4441, 0.6579], ["C", "1a", 0.8803, 0.369, 0.7342], ["C", "1a", 0.8688, 1.0068, 0.508], ["C", "1a", 0.9184, 0.4915, 0.2325], ["C", "1a", 0.925, 0.174, 0.1283], ["C", "1a", 0.93, 0.0028, 0.0771], ["C", "1a", 1.0017, 0.5128, 0.1545], ["H", "1a", 0.0568, 0.1241, 0.9661], ["H", "1a", 0.066, 0.6512, 0.1349], ["H", "1a", 0.0699, 0.3732, 0.0424], ["H", "1a", 0.0402, 1.0049, 0.3996], ["H", "1a", 0.2609, 0.9181, 0.7748], ["H", "1a", 0.2281, 0.31, 0.5928], ["H", "1a", 0.3042, 0.9063, 0.4819], ["H", "1a", 0.3713, 0.1007, 0.1115], ["H", "1a", 0.3887, 0.7821, 0.3361], ["H", "1a", 0.4358, 0.8, 0.6097], ["H", "1a", 0.4662, 0.8446, 0.0268], ["H", "1a", 0.4456, 0.5743, 0.9581], ["H", "1a", 0.4784, 0.5206, 0.2507], ["H", "1a", 0.5042, 0.3047, 0.6889], ["H", "1a", 0.5751, 0.395, 0.1213], ["H", "1a", 0.5892, 0.6018, 0.4104], ["H", "1a", 0.7555, 0.309, 0.7669], ["H", "1a", 0.7279, 1.0029, 0.6258], ["H", "1a", 0.774, 0.3015, 0.3207], ["H", "1a", 0.7815, 0.0193, 0.2285], ["H", "1a", 0.8677, 0.5945, 0.5064], ["H", "1a", 0.8729, 0.8713, 0.1061], ["H", "1a", 1.0116, 0.503, 0.6304], ["H", "1a", 0.9893, 0.9046, 0.7079], ["I", "1a", 0.023, 0.7532, 0.9318], ["I", "1a", 0.1295, 0.3399, 0.8016], ["I", "1a", 0.5616, 0.2421, 0.9335], ["I", "1a", 0.5939, 0.8013, 0.7986], ["Cl", "1a", 0.1958, 0.4611, 0.4291], ["Cl", "1a", 0.318, 0.1404, 0.289], ["Cl", "1a", 0.678, 0.0634, 0.4492], ["Cl", "1a", 0.9175, 0.6895, 0.298]], "relaxed_in": "r²SCAN+rVV10", "starting_structure": "a measured one from the Crystallography Open Database"}, "ground_state": {"method": "r²SCAN+rVV10", "program": "dft", "energy_above_hull_meV_per_atom": 210, "magnetic_order": "none"}, "notes_on_the_results": {"notes": ["Every transition is moved up by 0.70 eV, which makes the least direct gap 3.61 eV, as in HSE06. That is also its band gap, to within 0.02 eV.", "The transition across r²SCAN+rVV10's least direct gap, at a point near k = (−0.46, 0.44, 0.11), is weak: its Kane energy 2|p|²/m is 0.11 eV, as a mean over polarisations. The first transition at that point whose mean Kane energy is 1 eV or more lies 0.36 eV higher.", "Some polarisation reaches 1 per μm at 3.61 eV, and at 3.92 eV all of them do, a spread of 0.30 eV. The first polarisation lies at 29° from c and the last at 55° from a, 86° apart.", "Up to 11 eV, the mean ε₂, smoothed by 0.1 eV, has 6 peaks, of which the lowest in energy and the most prominent are 8.2 at 4.1 eV, 3.2 at 5.1 eV, 3.2 at 6.1 eV and 3.0 at 8.5 eV.", "The remaining notes are on the crystal's structure and ground state.", "Its volume ends 8% smaller than in the measured structure from which it began. The calculation leaves out thermal and zero-point expansion."]}, "run_times": {"this_property": ["HSE06 single point with band energies (64 atoms, 12 k-points, bands at 8 k-points): 2.1 min on 32 vCPUs (Intel Xeon).", "r²SCAN+rVV10 single point with independent-particle optics (64 atoms, 24 k-points, 301 bands, k·p interpolation between the k-points): 4.0 min on 16 vCPUs (Intel Xeon).", "r²SCAN+rVV10 single point with independent-particle optics (64 atoms, 24 k-points, 1 k-point for the optics, 96 empty bands): 2.7 min on 16 vCPUs (Intel Xeon).", "Together these used 2.9 vCPU-hours."]}}